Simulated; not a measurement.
{"formula": "NaAlPo2", "space_group": "I4/mcm", "property": "relaxed structure and formation energy", "method": {"name": "r²SCAN+rVV10", "program": "our DFT code", "known_error": "On compounds with a large volume per atom in our tests, it missed measured formation enthalpies by 0.06 eV per atom and volumes by 1.7% on average."}, "notes": ["A learned potential took the relaxation's first steps, and DFT finished it. No distortion of lower symmetry was looked for, except any that an order of spins or orbitals brings, so the crystal may be unstable against one.", "The values with spin–orbit coupling rest on a further run, with no atom moved. All the others leave it out. In our tests on six compounds, our DFT code and VASP differed by 0.01 eV per atom on average in the coupling's effect on the formation energy.", "The hull is built from a list of measured and predicted phases of these elements, in the same method. Most of those were relaxed by a learned potential and then loosely by DFT, which in a few left the potential's cell as it was.", "Without spin–orbit coupling, which lowers free atoms of Tl, Pb, Bi and Po, the cohesive energy is too high.", "The density takes Po's mass number as 209.", "The formation energy is relative to bcc Na, fcc Al and simple cubic Po.", "Nearly all the compounds of Po from which the hull is built are copies of like elements' compounds, so a missing competing phase is likelier than usual.", "Polonium has no stable isotope, so this crystal is radioactive.", "Without spin–orbit coupling, the gap in r²SCAN+rVV10 of a compound of Pb, Bi or Po can be far wider than the real one, as it is in PbTe and Bi₂Te₃.", "With spin–orbit coupling a gap in r²SCAN+rVV10 is usually too narrow, so it needn't be nearer the real one than the gap without."], "values": {"formation_energy_eV_per_atom": -0.578, "energy_above_hull_meV_per_atom": 0, "cohesive_energy_eV_per_atom": 3.02, "band_gap_eV": 1.24, "gap_is_direct": false, "least_direct_gap_eV": 1.25, "density_g_per_cm3": 6.28, "volume_Å3_per_atom": 30.95, "magnetic_order": "none", "formation_energy_with_spin_orbit_eV_per_atom": -0.48, "band_gap_with_spin_orbit_eV": 0.77, "least_direct_gap_with_spin_orbit_eV": 0.9, "dimensions_of_bonding": 3, "is_polar": false, "nearest_neighbours_Å": {"Al–Po": 2.74, "Na–Na": 3.5}, "neighbours": {"Na": "2 Na at 3.50 Å and 8 Po at 3.56 Å", "Al": "4 Po at 2.74 Å [tetrahedron, angles 101 to 114°]", "Po": "2 Al at 2.74 Å (79° apart) and 4 Na at 3.56 Å"}, "shortest_distances_of_other_pairs_Å": {"Al–Al": 3.5, "Po–Po": 3.9}, "lowest_mixture_of_other_formulas": [{"formula": "Na3AlPo3", "space_group": "P2_1/c", "share_of_atoms": 0.583, "formation_energy_eV_per_atom": -0.74, "structure_is_by_analogy": true}, {"formula": "Al2Po3", "space_group": "P2_1/c", "share_of_atoms": 0.417, "formation_energy_eV_per_atom": -0.274, "structure_is_by_analogy": true}], "energy_above_that_mixture_meV_per_atom": -32}, "structure": {"cell": {"a": 8.408, "c": 7.003}, "sites": [["Na", "4a", 0, 0, 0.25], ["Al", "4b", 0, 0.5, 0.25], ["Po", "8h", 0.1777, 0.6777, 0]], "relaxed_in": "r²SCAN+rVV10", "before_relaxation": {"source": "a calculated one, made by putting other elements into a structure from the Materials Project or the Crystallography Open Database, with its cell estimated from like compounds, by learned potentials and a fit to DFT's volumes", "space_group": "I4/mcm", "cell": {"a": 8.578, "c": 7.048}, "sites": [["Na", "4a", 0, 0, 0.25], ["Al", "4b", 0, 0.5, 0.25], ["Po", "8h", 0.1726, 0.6726, 0]]}}, "notes_on_the_results": {"notes": ["Another structure of this formula, one built by analogy with a form of NaGaTe₂, in space group I-42d, lies 38 meV per atom above the crystal.", "The relaxed crystal is itself among the listed phases, one built by analogy with a form of NaAlTe₂.", "No moments survive from a start with parallel spins.", "The band gap is indirect, from a point near k = (0.25, 0.25, 0) to the zone-boundary point k = (1, 0, 0). The least direct gap lies at the zone-boundary point k = (1, 0, 0). Here k is in the reciprocal axes of the conventional cell."]}, "run_times": {"relaxation_and_ground_state": ["Our DFT code, r²SCAN+rVV10 single point, 2 runs (8 atoms): 6 s (3×3×3 k-mesh) and 14 s (32 k-points, spin-polarised) on 4 vCPUs (AMD EPYC 9R45).", "Our DFT code, r²SCAN+rVV10 relaxation, 2 runs (8 atoms): 93 s (192 k-points, 6 steps) and 3.2 min (32 k-points, 17 steps) on 4 vCPUs (Intel Xeon).", "Our DFT code, r²SCAN+rVV10 single point with band energies, 2 runs (8 atoms, 45 k-points): 10 s (bands at 23 k-points) and 11 s (bands at 35 k-points) on 4 vCPUs (AMD EPYC).", "Our DFT code, r²SCAN+rVV10+SOC single point with band energies (8 atoms, 3×3×3 k-mesh, bands at 8 k-points): 55 s on 4 vCPUs (Intel Xeon 6975P-C).", "Our DFT code, r²SCAN+rVV10+SOC single point with band energies (8 atoms, 3×3×3 k-mesh, with a search for the band edges over many further k-points): 59 s on 16 vCPUs (AMD EPYC).", "Together these used 41 vCPU-minutes."]}}